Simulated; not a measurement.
{"formula": "Sc12Co6Ge", "space_group": "Im-3", "property": "magnetocrystalline anisotropy and orbital moments", "method": {"name": "r²SCAN with spin–orbit coupling, by second variation with a local stand-in for r²SCAN's exchange–correlation kernel in the spins' response", "program": "dft", "known_error": "We haven't tested its orbital moments against measurements."}, "notes": ["Orbital moments are means over a site's atoms, within atomic spheres, in second variation, and positive where parallel to the atom's spin.", "The finest k-mesh has 125 points, with 193 empty bands and a smearing of 0.1 eV.", "The remaining notes are on the crystal's structure and ground state.", "r²SCAN puts the magnetic metals Cr, Fe and Co too low in energy beside many of their compounds, so one that has been made can seem unstable, most of all where that element is among its competing phases.", "r²SCAN can give a metal moments that are too large, or that the real one lacks, and can choose the wrong order."], "structure": {"cell": {"a": 8.91}, "sites": [["Sc", "24g", 0, 0.197, 0.2939], ["Co", "12e", 0.1196, 0, 0.5], ["Ge", "2a", 0, 0, 0]], "relaxed_in": "r²SCAN", "starting_structure": "a calculated one from the Alexandria database"}, "values": {"anisotropy_constant_MJ_per_m3": null, "orbital_moments_μB": {"spins along a": {"Sc": -0.002, "Co": 0.028}}}, "ground_state": {"method": "r²SCAN", "program": "dft", "energy_above_hull_meV_per_atom": 63, "magnetic_order": "ferrimagnetic"}, "notes_on_the_results": {"notes": ["Spin–orbit coupling is added to the collinear state by second variation. In r²SCAN the spin moments within atomic spheres are Sc −0.13, Co 0.70 μB.", "The crystal and its order are cubic, so to second order in the coupling no direction is favoured. The fourth-order constant that is left isn't calculated. In a metal it is usually some hundredths of a MJ/m³, but can be much more where an atom has a large orbital moment."]}, "run_times": {"this_property": ["r²SCAN single point with force-theorem magnetic anisotropy (19 atoms, 5×5×5 k-mesh, spin-polarised): 33 s on 16 vCPUs (AMD EPYC)."]}}